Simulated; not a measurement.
{"formula": "MgCO3", "space_group": "R-3c", "property": "the elastic constants, and the bulk, shear and Young's moduli", "method": {"name": "small strains, starting from the crystal as relaxed in PBEsol", "program": "our DFT code", "run_in": "PBEsol", "as_run": ["Our DFT code strained the relaxed crystal, in PBEsol."], "by_quantity": ["bulk modulus: PBEsol, Hill's mean"], "in_general": "The cell is strained slightly along each independent direction, its atoms are relaxed, and the elastic constants are read from the stresses, in the ground state's own method and magnetic order. The moduli are Hill's means for a dense polycrystal at 0 K. They say how a perfect crystal gives at first, and nothing of when it yields or breaks. Our DFT code, VASP or ABINIT gives the forces and stresses, and our own scripts fit the constants to them. Outside our DFT code they also relax the atoms, and they correct VASP's stress for its cutoff."}, "notes": ["Our DFT code strained the relaxed crystal, in PBEsol."], "values": {"bulk_modulus_in_GPa": 111, "shear_modulus_in_GPa": 66, "Young's_modulus_in_GPa": 165}, "structure": {"cell": {"a": 4.649, "c": 14.932}, "sites": [["Mg", "6b", 0, 0, 0], ["C", "6a", 0, 0, 0.25], ["O", "18e", 0.2772, 0, 0.25]], "relaxed_in": "PBEsol", "starting_structure": "a measured one from the Crystallography Open Database"}, "notes_on_the_results": {"notes": ["Elastic constants in GPa (atoms relaxed under strains of about 1%, x along a and y in the plane of a and b): C₁₁ = 252, C₁₂ = 74.9, C₁₃ = 59.1, C₃₃ = 147, C₄₄ = 54.6, C₁₄ = 19.6.", "A polycrystal, by Hill's mean: bulk modulus 111 GPa, shear modulus 65.8 GPa, Young's modulus 165 GPa, Poisson's ratio 0.25."]}, "run_times": {"this_calculation": ["Our DFT code, PBEsol relaxation in a fixed cell for the elastic constants, 4 runs (10 atoms, 200 k-points): from 35 s (4 steps) to 49 s (6 steps) on 4 vCPUs (Intel Xeon), summing to 2.8 min."]}}